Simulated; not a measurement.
{"formula": "Sr2CoScAsO3", "space_group": "P4/nmm", "property": "shifts of the vibrations at Γ with pressure", "method": {"name": "harmonic modes at Γ, from force constants by displacements in r²SCAN, in cells with 2% less and more volume, with the shape and atoms relaxed, in the same magnetic order", "program": "The DFT code, with our own scripts for the modes and their slopes", "known_error": "In our only test on a metal, Sb, the slope was nearly twice the measured one, while in 14 insulators without moments, half of 62 measured slopes, all under 10 cm⁻¹ per GPa, were met within 0.4."}, "notes": ["A Grüneisen parameter is −d ln ν/d ln V, and a slope is that times the frequency over the bulk modulus, both at zero pressure and 0 K.", "In our tests, two codes' Grüneisen parameters differed by up to 0.15 for lines above 170 cm⁻¹, and mostly by up to 0.4 for those from 90 to 150, and none under 90 was compared. For a line near 90 cm⁻¹ that pressure softens fast, they were −5.9 and −4.4.", "In our tests on 20 non-magnetic metals in r²SCAN, 1.5 times the k-points along each axis changed the highest line's Grüneisen parameter by 3% or less in 18, and by 10 and 14% in the other two.", "The k-points can move a metal's low modes far: in our tests a denser mesh raised one by half in one metal, and made a large imaginary one real in another.", "The remaining notes are on the crystal's structure and ground state.", "Without a U, r²SCAN can turn an insulating oxide or halide with moments into a metal.", "r²SCAN can give a metal moments that are too large, or that the real one lacks, and can choose the wrong order."], "caution": "Some of these results are doubtful; see the notes after them.", "values": {"highest_mode_slope_cm-1_per_GPa": 4.7, "highest_mode_gruneisen_parameter": 0.7, "least_gruneisen_parameter_of_modes_from_50_cm-1": 0.29, "modes": [{"frequency_cm-1": 59, "symmetry": "Eu", "allowed_in": "infrared", "gruneisen_parameter": 3.4, "slope_cm-1_per_GPa": 2.1, "kinetic_energy_and_motion": "Sr 60%, As 20%, Co 18%"}, {"frequency_cm-1": 62, "symmetry": "Eg", "allowed_in": "Raman", "gruneisen_parameter": 2.1, "slope_cm-1_per_GPa": 1.3, "kinetic_energy_and_motion": "Sr 79%"}, {"frequency_cm-1": 80, "symmetry": "A2u", "allowed_in": "infrared", "gruneisen_parameter": 2.8, "slope_cm-1_per_GPa": 2.2, "kinetic_energy_and_motion": "As 35%, Sr 32%, Co 23%"}, {"frequency_cm-1": 83, "symmetry": "Eg", "allowed_in": "Raman", "gruneisen_parameter": 3.9, "slope_cm-1_per_GPa": 3.3, "kinetic_energy_and_motion": "Sr 69%, O 21%"}, {"frequency_cm-1": 87, "symmetry": "Eu", "allowed_in": "infrared", "gruneisen_parameter": 3.6, "slope_cm-1_per_GPa": 3.2, "kinetic_energy_and_motion": "O 36%, Sr 29%"}, {"frequency_cm-1": 122, "symmetry": "A1g", "allowed_in": "Raman", "gruneisen_parameter": 1.7, "slope_cm-1_per_GPa": 2.2, "kinetic_energy_and_motion": "Sr 63%, O 18%, Sc 16%"}, {"frequency_cm-1": 127, "symmetry": "Eg", "allowed_in": "Raman", "gruneisen_parameter": 1.2, "slope_cm-1_per_GPa": 1.6, "kinetic_energy_and_motion": "As 51%, Co 43%"}, {"frequency_cm-1": 137, "symmetry": "Eu", "allowed_in": "infrared", "gruneisen_parameter": 1.2, "slope_cm-1_per_GPa": 1.7, "kinetic_energy_and_motion": "Sr 49%, O 46%"}, {"frequency_cm-1": 167, "symmetry": "Eg", "allowed_in": "Raman", "gruneisen_parameter": 1.4, "slope_cm-1_per_GPa": 2.3, "kinetic_energy_and_motion": "O 47%, Sr 36%, Sc 17%"}, {"frequency_cm-1": 177, "symmetry": "A2u", "allowed_in": "infrared", "gruneisen_parameter": 1.38, "slope_cm-1_per_GPa": 2.5, "kinetic_energy_and_motion": "Sr 89%"}, {"frequency_cm-1": 182, "symmetry": "A1g", "allowed_in": "Raman", "gruneisen_parameter": 1.27, "slope_cm-1_per_GPa": 2.3, "kinetic_energy_and_motion": "Sr 84%"}, {"frequency_cm-1": 202, "symmetry": "A2u", "allowed_in": "infrared", "gruneisen_parameter": 2.18, "slope_cm-1_per_GPa": 4.5, "kinetic_energy_and_motion": "O 36%, Sc 33%, Sr 29%"}, {"frequency_cm-1": 205, "symmetry": "B1g", "allowed_in": "Raman", "gruneisen_parameter": 1.34, "slope_cm-1_per_GPa": 2.8, "kinetic_energy_and_motion": "Co 97%"}, {"frequency_cm-1": 207, "symmetry": "A1g", "allowed_in": "Raman", "gruneisen_parameter": 1.35, "slope_cm-1_per_GPa": 2.8, "kinetic_energy_and_motion": "As 80%"}, {"frequency_cm-1": 222, "symmetry": "Eu", "allowed_in": "infrared", "gruneisen_parameter": 1.18, "slope_cm-1_per_GPa": 2.6, "kinetic_energy_and_motion": "O 55%, Sc 28%, Sr 17%"}, {"frequency_cm-1": 226, "symmetry": "A1g", "allowed_in": "Raman", "gruneisen_parameter": 1.31, "slope_cm-1_per_GPa": 3.0, "kinetic_energy_and_motion": "Sr 43%, Sc 30%, As 17%"}, {"frequency_cm-1": 235, "symmetry": "B2u", "allowed_in": "neither Raman nor infrared", "gruneisen_parameter": 1.3, "slope_cm-1_per_GPa": 3.1, "kinetic_energy_and_motion": "O 100%"}, {"frequency_cm-1": 235, "symmetry": "B1g", "allowed_in": "Raman", "gruneisen_parameter": 1.3, "slope_cm-1_per_GPa": 3.1, "kinetic_energy_and_motion": "O 97%"}, {"frequency_cm-1": 239, "symmetry": "Eg", "allowed_in": "Raman", "gruneisen_parameter": 0.81, "slope_cm-1_per_GPa": 2.0, "kinetic_energy_and_motion": "O 73%"}, {"frequency_cm-1": 253, "symmetry": "A2u", "allowed_in": "infrared", "gruneisen_parameter": 1.27, "slope_cm-1_per_GPa": 3.2, "kinetic_energy_and_motion": "Co 58%, As 40%"}, {"frequency_cm-1": 264, "symmetry": "Eu", "allowed_in": "infrared", "gruneisen_parameter": 1.22, "slope_cm-1_per_GPa": 3.3, "kinetic_energy_and_motion": "Co 52%, As 48%"}, {"frequency_cm-1": 264, "symmetry": "Eg", "allowed_in": "Raman", "gruneisen_parameter": 1.39, "slope_cm-1_per_GPa": 3.7, "kinetic_energy_and_motion": "Co 55%, As 45%"}, {"frequency_cm-1": 324, "symmetry": "Eu", "allowed_in": "infrared", "gruneisen_parameter": 0.85, "slope_cm-1_per_GPa": 2.8, "kinetic_energy_and_motion": "O 61%, Sc 38%"}, {"frequency_cm-1": 325, "symmetry": "Eg", "allowed_in": "Raman", "gruneisen_parameter": 0.82, "slope_cm-1_per_GPa": 2.7, "kinetic_energy_and_motion": "O 60%, Sc 38%"}, {"frequency_cm-1": 401, "symmetry": "A2u", "allowed_in": "infrared", "gruneisen_parameter": 0.29, "slope_cm-1_per_GPa": 1.2, "kinetic_energy_and_motion": "O 56%, Sc 40%"}, {"frequency_cm-1": 447, "symmetry": "A1g", "allowed_in": "Raman", "gruneisen_parameter": 0.56, "slope_cm-1_per_GPa": 2.5, "kinetic_energy_and_motion": "O 86%"}, {"frequency_cm-1": 555, "symmetry": "Eg", "allowed_in": "Raman", "gruneisen_parameter": 1.68, "slope_cm-1_per_GPa": 9.5, "kinetic_energy_and_motion": "O 89%; stretches Sc–O"}, {"frequency_cm-1": 555, "symmetry": "Eu", "allowed_in": "infrared", "gruneisen_parameter": 1.68, "slope_cm-1_per_GPa": 9.5, "kinetic_energy_and_motion": "O 89%; stretches Sc–O"}, {"frequency_cm-1": 619, "symmetry": "A2u", "allowed_in": "infrared", "gruneisen_parameter": 0.89, "slope_cm-1_per_GPa": 5.6, "kinetic_energy_and_motion": "O 89%; stretches Sc–O"}, {"frequency_cm-1": 653, "symmetry": "A1g", "allowed_in": "Raman", "gruneisen_parameter": 0.7, "slope_cm-1_per_GPa": 4.7, "kinetic_energy_and_motion": "O 79%, Sc 21%; stretches Sc–O"}], "bulk_modulus_GPa": 99, "percent_change_of_axes_for_1_percent_of_volume": {"a": 0.26, "c": 0.48}}, "structure": {"origin_choice": 2, "cell": {"a": 4.047, "c": 15.478}, "sites": [["Sr", "2c", 0.25, 0.25, 0.1821], ["Sr", "2c", 0.25, 0.25, 0.4124], ["Co", "2a", 0.75, 0.25, 0], ["Sc", "2c", 0.25, 0.25, 0.6957], ["As", "2c", 0.25, 0.25, 0.9258], ["O", "2c", 0.25, 0.25, 0.5679], ["O", "4f", 0.75, 0.25, 0.2827]], "relaxed_in": "r²SCAN", "starting_structure": "a calculated one from the Open Quantum Materials Database"}, "ground_state": {"method": "r²SCAN", "program": "dft", "energy_above_hull_meV_per_atom": 0, "magnetic_order": "ferromagnetic", "kind_of_order_is_decided_in_this_method": false}, "notes_on_the_results": {"notes": ["If it's really a metal, free electrons largely hide the infrared lines.", "Its harmonic spectrum, by frozen waves, has a mode of 44i cm⁻¹ at M, so the crystal may distort at 0 K, and all of this is for the undistorted structure. r²SCAN can invent an imaginary mode in a magnetic metal: in our test it gave a stable ferromagnet (hcp Co) a large one, in two programs.", "The remaining notes are on the crystal's structure and ground state.", "The magnetic order is undecided, since the lowest states are too close to rank with confidence."]}, "run_times": {"this_property": ["r²SCAN relaxation in a fixed cell, 5 runs (16 atoms, 392 k-points, spin-polarised): from 28 s (1 step) to 68 s (5 steps) on 16 vCPUs (AMD EPYC), summing to 3.8 min.", "r²SCAN finite-difference Γ-point phonons with their ground state, 3 runs (16 atoms, 392 k-points, spin-polarised): 20 to 22 min each on 16 vCPUs (AMD EPYC), summing to 64 min.", "Together these used 18 vCPU-hours."]}}